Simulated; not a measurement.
{"formula": "Zn2PN3", "space_group": "Cmc2_1", "property": "the gap in a hybrid made for molecules, with unscreened exchange at long range", "method": {"name": "a long-range corrected hybrid, starting from the crystal as relaxed in r²SCAN", "program": "dft", "settings": {"hybrid": "CAM-B3LYP"}, "run_in": "CAM-B3LYP", "as_run": ["The DFT code calculated the crystal as relaxed in r²SCAN, with no atom moved, in CAM-B3LYP, which has 19% exact exchange at short range and 65% at long range, with parameters fitted to molecules."], "in_general": "CAM-B3LYP (Yanai et al., 2004) and LC-ωPBE (Vydrov and Scuseria, 2006) lack a crystal's screening. Spin–orbit coupling and zero-point motion are left out. Allowing for those, in our tests CAM-B3LYP's gaps were 1 to 3 eV too wide in semiconductors and main-group oxides, and LC-ωPBE's 4 to 5, reaching 5 and 7 with partly filled d shells. CAM-B3LYP was within about 1 eV in alkali halides and alkaline-earth fluorides. The DFT code gives the levels and the moments. Our own scripts find the band edges, taking levels between the k-mesh's points from a like hybrid of shorter range."}, "notes": ["The DFT code calculated the crystal as relaxed in r²SCAN, with no atom moved, in CAM-B3LYP, which has 19% exact exchange at short range and 65% at long range, with parameters fitted to molecules."], "structure": {"cell": {"a": 9.329, "b": 5.448, "c": 4.931}, "sites": [["Zn", "8b", 0.165, 0.1593, 0], ["P", "4a", 0, 0.3401, 0.4871], ["N", "4a", 0, 0.3811, 0.8335], ["N", "8b", 0.1445, 0.1958, 0.4043]], "relaxed_in": "r²SCAN", "starting_structure": "a calculated one from the Materials Project"}, "values": {"band_gap_by_CAM-B3LYP_in_eV": 7.41}, "notes_on_the_results": {"notes": ["Band gap (CAM-B3LYP): 7.41 eV, indirect, from a point near k = (0, 0.67, 0) to Γ. The least direct gap is 8.22 eV, at Γ. r²SCAN's own gap is 3.12 eV, and its least direct gap is 3.85 eV. Here k is in the reciprocal axes of the conventional cell."]}, "run_times": {"this_calculation": ["CAM-B3LYP single point (12 atoms, 48 k-points): 19 s on 16 vCPUs (AMD EPYC)."]}}